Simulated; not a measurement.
{"formula": "NaLiSiF6", "space_group": "P312", "property": "phonon spectrum", "method": {"name": "harmonic phonons by finite displacements in r²SCAN", "program": "The DFT code for the forces and phonopy 4.13 for the interpolation, with our own scripts for the force constants and sums", "known_error": "In our tests of r²SCAN on insulators without moments, the highest optical frequency at Γ, without any longitudinal shift, was typically 1.3% from the measured one (91 crystals) and the entropy at 298 K 1.2% (62), with nine in ten within about 6 and 4%, but one soft polar mode was 30% too low."}, "notes": ["The force constants are from frozen waves at 8 distinct wavevectors, on a superlattice that is at least 13 Å across.", "The LO–TO splitting is from Born charges and ε∞ found by perturbation theory with r²SCAN.", "The optical frequencies at Γ are without the shift of the longitudinal modes.", "The sums over the modes are given whether or not the crystal survives to each temperature, and leave out anharmonicity and thermal expansion.", "An instability between the calculated wavevectors could be missed, as could a weak one to a uniform strain.", "The Debye temperature is that of a Debye spectrum with the same mean frequency, and can lie far from the usual one, which rests on the sound waves.", "The dispersion's lines are in the reciprocal axes of the conventional cell, and run from Γ up to the wave that doubles the primitive cell. A point with * is interpolated, which is least sure for the lowest branches, and can make a real mode imaginary. At ζ = 0 the longitudinal modes have their shift for that direction.", "The remaining notes are on the crystal's structure and ground state.", "The gap of a halide in r²SCAN is typically 25 to 35% too narrow, by our tests."], "structure": {"cell": {"a": 4.918, "c": 4.785}, "sites": [["Na", "1a", 0, 0, 0], ["Li", "1d", "1/3", "2/3", 0.5], ["Si", "1f", "2/3", "1/3", 0.5], ["F", "6l", 0.3892, 0.0451, 0.7024]], "relaxed_in": "r²SCAN", "starting_structure": "a calculated one from the Alexandria database"}, "values": {"has_imaginary_modes": false, "highest_frequency_cm-1": 842, "optical_frequencies_at_gamma_cm-1": [123, 136, 136, 191, 191, 231, 269, 279, 279, 297, 384, 384, 414, 414, 431, 473, 487, 487, 500, 500, 657, 720, 720, 734], "highest_longitudinal_frequency_at_gamma_cm-1": 842, "frequencies_at_zone_boundary_cm-1": {"M": [65, 93, 105, 135, 140, 164, 183, 183, 206, 258, 285, 290, 308, 359, 372, 416, 418, 457, 465, 487, 496, 517, 530, 662, 705, 745, 822], "A": [68, 68, 98, 141, 141, 168, 173, 173, 231, 269, 269, 282, 296, 385, 385, 416, 416, 430, 486, 486, 490, 501, 501, 658, 715, 715, 842], "L": [75, 86, 107, 132, 138, 141, 177, 211, 213, 259, 276, 284, 312, 360, 372, 415, 416, 446, 482, 486, 497, 523, 535, 660, 734, 744, 771]}, "dispersion_cm-1": {"(ζ, 0, 0)": {"ζ = 0": [0, 0, 0, 123, 136, 140, 191, 212, 231, 269, 279, 279, 297, 384, 403, 414, 431, 457, 473, 487, 488, 500, 523, 657, 720, 734, 828], "ζ = 1/4*": [42, 64, 100, 119, 128, 141, 190, 199, 221, 259, 283, 293, 297, 373, 393, 414, 420, 457, 468, 483, 493, 513, 527, 660, 720, 733, 826], "ζ = 1/2": [65, 93, 105, 135, 140, 164, 183, 183, 206, 258, 285, 290, 308, 359, 372, 416, 418, 457, 465, 487, 496, 517, 530, 662, 705, 745, 822]}, "(ζ, ζ, 0)": {"ζ = 0": [0, 0, 0, 123, 136, 140, 191, 212, 231, 269, 279, 279, 297, 384, 403, 414, 431, 457, 473, 487, 488, 500, 523, 657, 720, 734, 828], "ζ = 1/3*": [77, 98, 120, 136, 136, 141, 189, 193, 198, 257, 283, 285, 311, 352, 393, 404, 423, 460, 470, 470, 497, 510, 533, 661, 705, 782, 794], "ζ = 1/2": [65, 93, 105, 135, 140, 164, 183, 183, 206, 258, 285, 290, 308, 359, 372, 416, 418, 457, 465, 487, 496, 517, 530, 662, 705, 745, 822]}, "(0, 0, ζ)": {"ζ = 0": [0, 0, 0, 136, 136, 137, 191, 191, 253, 279, 279, 286, 297, 384, 384, 414, 414, 431, 487, 487, 487, 500, 500, 657, 720, 720, 842], "ζ = 1/4*": [50, 52, 71, 135, 140, 148, 182, 185, 247, 272, 276, 282, 297, 383, 386, 412, 418, 431, 485, 488, 489, 500, 501, 658, 717, 719, 842], "ζ = 1/2": [68, 68, 98, 141, 141, 168, 173, 173, 231, 269, 269, 282, 296, 385, 385, 416, 416, 430, 486, 486, 490, 501, 501, 658, 715, 715, 842]}}, "density_of_states": {"bin_width_cm-1": 50, "percent_of_modes": [1, 7, 13, 8, 5, 12, 3, 7, 10, 12, 8, 0, 0, 4, 6, 3, 2]}, "mean_frequency_cm-1": 365, "mean_frequency_by_element_cm-1": {"Na": 187, "Li": 375, "Si": 567, "F": 359}, "debye_temperature_of_the_mean_frequency_K": 699, "widest_gap_cm-1": 116, "branch_groups": [{"branches": 13, "range_cm-1": [0, 317], "kinetic_energy_percent": {"F": 64, "Na": 23}}, {"branches": 10, "range_cm-1": [351, 541], "kinetic_energy_percent": {"F": 76, "Li": 19}}, {"branches": 1, "range_cm-1": [657, 662], "kinetic_energy_percent": {"F": 98}}, {"branches": 3, "range_cm-1": [703, 842], "kinetic_energy_percent": {"Si": 61, "F": 36}}], "zero_point_energy_meV_per_atom": 67.8, "vibrational_free_energy_meV_per_atom": {"50 K": 68, "100 K": 66, "200 K": 57, "298 K": 40, "600 K": -46, "1000 K": -215}, "vibrational_entropy_J_per_K_mol_atoms": {"50 K": 1.4, "100 K": 4.9, "200 K": 12.7, "298 K": 19.4, "600 K": 34.3, "1000 K": 46.4}, "isochoric_heat_capacity_J_per_K_mol_atoms": {"50 K": 3.0, "100 K": 7.7, "200 K": 14.9, "298 K": 18.9, "600 K": 23.0, "1000 K": 24.2}, "isochoric_specific_heat_at_298_K_J_per_g_K": 0.988, "mean_on_site_force_constant_N_per_m": {"Na": 52, "Li": 63, "Si": 649, "F": 186}, "rms_displacement_along_one_axis_at_298_K_Å": {"Na": 0.119, "Li": 0.13, "Si": 0.094, "F": 0.119}, "rms_displacement_along_one_axis_at_0_K_Å": {"Na": 0.066, "Li": 0.087, "Si": 0.046, "F": 0.063}, "rms_displacement_by_axis_at_298_K_Å": {"Na": {"c": 0.11, "perpendicular to c": 0.124}, "Li": {"c": 0.154, "perpendicular to c": 0.115}, "Si": {"c": 0.102, "perpendicular to c": 0.09}, "F": {"c": 0.124, "perpendicular to c": 0.116}}}, "ground_state": {"method": "r²SCAN", "program": "dft", "energy_above_hull_meV_per_atom": 0, "magnetic_order": "none"}, "notes_on_the_results": {"notes": ["The zone's boundary is listed only where a wave doubles the cell. The softest mode there has 82% of its kinetic energy on F and 15% on Si. F moves furthest."]}, "run_times": {"this_property": ["r²SCAN single point, 13 runs (9 atoms, 192 k-points): 11 to 22 s each on 4 vCPUs (Intel Xeon), summing to 3.6 min.", "r²SCAN single point, 77 runs: from 4 s (18 atoms, 96 k-points) to 47 s (54 atoms, 32 k-points) on 16 vCPUs, summing to 26 min.", "r²SCAN DFPT permittivity and Born charges with their ground state (9 atoms, 5×5×5 k-mesh, further k-points of its own for the field's response): 14 s on 4 vCPUs (Intel Xeon).", "phonopy, phonon spectrum and thermal properties from given force constants (9 atoms): 4 s on 4 vCPUs (Intel Xeon).", "phonopy, phonon density of states from given force constants (9 atoms): 3 s on 4 vCPUs (Intel Xeon).", "phonopy, phonon dispersion from given force constants (9 atoms): 2 s on 4 vCPUs (Intel Xeon).", "Together these used 7.1 vCPU-hours."]}}